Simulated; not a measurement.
{"formula": "Ba2AlSb2", "space_group": "Ibam", "property": "optical response and colour of a metal", "method": {"name": "r²SCAN+rVV10", "program": "dft", "known_error": "In our tests on 21 metals, its reflectance near 633 nm missed the measured one by 4 percentage points in the median, but by 19 to 28 in copper, TiN and AuAl₂, and in an earlier test by 38 in VN."}, "notes": ["The spectrum is that of independent particles, without local fields or spin–orbit coupling. The free electrons' damping isn't calculated, but taken as 0.1 eV. The transitions between bands are smeared by 0.1 eV, and their lifetimes, which would smooth peaks and dips, are left out.", "A reflectance is a flat surface's at normal incidence, and the colour is that of its mirror reflection in daylight. They and ε are means over polarisations. The film is free-standing and has that mean ε, and the sunlight is AM1.5G. The sphere is far smaller than the wavelength, and a value for a range is a mean over photon energy.", "The lowest plasmon is taken as the first energy at which ε₁ rises through zero with an ε₂ under 2, or under 5 if that zero is sharp. The strongest peak of energy loss can lie far higher. Over 8 eV ε₁ often grazes zero, so the plasmon can be many eV wide, and another zero could have counted. Its energy hasn't been tested against measurement."], "structure": {"cell": {"a": 7.219, "b": 14.234, "c": 7.035}, "sites": [["Ba", "8j", 0.1942, 0.36, 0], ["Al", "4a", 0, 0, 0.25], ["Sb", "8j", 0.2046, 0.1123, 0]], "relaxed_in": "r²SCAN+rVV10", "starting_structure": "a calculated one from the Alexandria database"}, "values": {"unscreened_plasma_energy_of_free_electrons_eV": 2.29, "least_unscreened_plasma_energy_over_polarisations_eV": 2.01, "polarisation_of_plasmon_and_onset": "along c", "lowest_plasmon_eV": 9.85, "interband_onset_eV": null, "reflectance_percent": {"450 nm": 37, "550 nm": 32, "633 nm": 30, "650 nm": 31}, "permittivity_at_633_nm": {"ε1": 8.8, "ε2": 5.8}, "interband_ε2": {"0.5 eV": 15, "0.75 eV": 12, "1 eV": 6.1, "1.25 eV": 3.6, "1.5 eV": 2.5, "2 eV": 5.6, "3 eV": 11, "5 eV": 7.5}, "colour_CIELAB": {"L*": 63, "a*": 0, "b*": -6, "C*": 6}, "sunlight_absorbed_by_an_opaque_piece_percent": 67, "daylight_through_a_10_nm_film_percent": 48, "width_of_hyperbolic_range_eV": 0.0, "absorption_of_a_small_sphere_in_water_um2_per_um3": {"400 to 700 nm": 9.0, "700 to 1350 nm": 7.0}, "mean_interband_ε2_from_800_to_2500_nm": 7.4}, "ground_state": {"method": "r²SCAN+rVV10", "program": "dft", "energy_above_hull_meV_per_atom": 111, "magnetic_order": "none"}, "notes_on_the_results": {"notes": ["The free electrons' plasma energy is 2.29 eV (2.0 along a, 2.1 along b and 2.7 along c). The plasmon is given for light polarised along c, where the crystal conducts best. That polarisation's ε₁ first rises through zero at 1.08 eV, but with an ε₂ of 5.4 that is too damped to count as a plasmon. The lowest zero that is sharp, or has little loss, is the plasmon at 9.85 eV.", "Up to 8 eV, the mean ε₂ of the transitions between bands has a local peak of 14 at 3.8 eV. For light polarised along c, the ε₂ of the transitions between bands is already over 1 at 0.3 eV, the lowest energy that is looked at, so no onset is given. A clear window, in which it stays under 1 just above the plasmon, is looked for only where the plasmon lies under 5 eV.", "At 633 nm, depending on the polarisation, it reflects 29% along a, 29% along b and 32% along c, a contrast of 3 points.", "Between 0.5 and 5 eV, a small sphere of it in water absorbs with its most prominent peak at 1.00 eV, where its cross-section for each volume is 11 μm² per μm³ and ε is −1.7 + 6.4i for the polarisation that absorbs most. By 5 eV that cross-section has risen further, to 71. The sphere's plasmon needs ε₁ near −3.5 and a small ε₂.", "From 3.72 eV to 4.41 eV, ε₁ is negative for one polarisation and positive for another, and that is the widest of several such stretches. But to count as hyperbolic it has to be larger in size than ε₂ in both, and no such range is 0.05 eV wide. Within that stretch it comes nearest at 3.89 eV, where ε is 3.2 + 13i along a, 2.8 + 12i along b and −4.3 + 16i along c."]}, "run_times": {"this_property": ["r²SCAN+rVV10 single point with independent-particle optics (10 atoms, 200 k-points, 100-point k-mesh for the optics, 170 bands, k·p interpolation between the k-points): 42 s on 16 vCPUs (Intel Xeon)."]}}